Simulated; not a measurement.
{"formula": "TlInO2", "space_group": "R-3m", "property": "relaxed structure and formation energy", "method": {"name": "r²SCAN", "program": "our DFT code", "known_error": "On oxides and halides in our tests, it missed measured formation enthalpies by 0.07 eV per atom and volumes by 1% on average. Its competing phases and elements may have used any of our builds. Put on one zero, their energies agreed within 0.13 meV per atom in nine of ten, but about one magnetic run in fifty ended in another state."}, "notes": ["A learned potential took the relaxation's first steps, and DFT finished it. No distortion of lower symmetry was looked for, except any that an order of spins or orbitals brings, so the crystal may be unstable against one.", "The values with spin–orbit coupling rest on a further run, with no atom moved. All the others leave it out. In our tests on six compounds, our DFT code and VASP differed by 0.01 eV per atom on average in the coupling's effect on the formation energy.", "The hull is built from a list of measured and predicted phases of these elements, in the same method. Most of those were relaxed by a learned potential and then loosely by DFT, which in a few left the potential's cell as it was.", "Without spin–orbit coupling, which lowers free atoms of Tl, Pb, Bi and Po, the cohesive energy is too high.", "The formation energy is relative to hcp Tl, tetragonal In and O₂ molecules.", "Our list of phases has no other structure of this formula, so none was compared.", "The relaxed crystal is itself among the listed phases, one from the Materials Project.", "The gap of an oxide of Zn, Cd, In or tetravalent Sn in r²SCAN is often half the real one.", "With spin–orbit coupling a gap in r²SCAN is usually too narrow, so it needn't be nearer the real one than the gap without."], "values": {"formation_energy_eV_per_atom": -1.339, "energy_above_hull_meV_per_atom": 70, "cohesive_energy_eV_per_atom": 3.88, "band_gap_eV": 1.0, "gap_is_direct": false, "least_direct_gap_eV": 1.41, "density_g_per_cm3": 9.43, "volume_Å3_per_atom": 15.46, "magnetic_order": "none", "formation_energy_with_spin_orbit_eV_per_atom": -1.3, "band_gap_with_spin_orbit_eV": 0.86, "least_direct_gap_with_spin_orbit_eV": 1.36, "dimensions_of_bonding": 3, "is_polar": false, "nearest_neighbours_Å": {"In–O": 2.22, "Tl–O": 2.86}, "neighbours": {"Tl": "6 O at 2.86 Å and 6 Tl at 3.33 Å", "In": "6 O at 2.22 Å [InO₆ octahedron, angles 83 to 97°]", "O": "3 In at 2.22 Å and 3 Tl at 2.86 Å"}, "shortest_distances_of_other_pairs_Å": {"In–In": 3.33, "Tl–In": 3.75}, "lowest_mixture_of_other_formulas": [{"formula": "Tl3InO3", "space_group": "P2_1/m", "share_of_atoms": 0.583, "formation_energy_eV_per_atom": -1.094, "structure_is_from": "Alexandria"}, {"formula": "In2O3", "space_group": "Ia-3", "share_of_atoms": 0.417, "formation_energy_eV_per_atom": -1.851, "structure_is_from": "the Materials Project"}], "energy_above_that_mixture_meV_per_atom": 70}, "structure": {"cell": {"a": 3.328, "c": 19.339}, "sites": [["Tl", "3a", 0, 0, 0], ["In", "3b", 0, 0, 0.5], ["O", "6c", 0, 0, 0.2238]], "relaxed_in": "r²SCAN", "before_relaxation": {"source": "a calculated one from the Materials Project", "space_group": "R-3m", "cell": {"a": 3.383, "c": 19.572}, "sites": [["Tl", "3a", 0, 0, 0], ["In", "3b", 0, 0, 0.5], ["O", "6c", 0, 0, 0.2239]]}}, "notes_on_the_results": {"notes": ["Through its 6 O, Tl shares edges with 6 Tl and 6 In, and corners with 6 In. Through its 6 O, In shares edges with 6 Tl and 6 In, and corners with 6 Tl.", "No moments survive from a start with parallel spins.", "The band gap is indirect, from a point near k = (0.26, 0.26, 0) to the zone-boundary point k = (0, 0.5, 1). The least direct gap lies at the zone-boundary point k = (0, 0, 1.5). Here k is in the reciprocal axes of the conventional cell."]}, "run_times": {"relaxation_and_ground_state": ["The learned potential PET-MAD, first guess at the structure, which DFT may not use (4 atoms): 10 s on 4 vCPUs (AMD EPYC).", "Our DFT code, r²SCAN single point, 2 runs (4 atoms): 3 s (100 k-points) and 4 s (196 k-points, spin-polarised) on 4 vCPUs (Intel Xeon).", "Our DFT code, r²SCAN relaxation, 2 runs (4 atoms): 7 s (196 k-points, 6 steps) and 7 s (722 k-points, 2 steps) on 4 vCPUs (Intel Xeon).", "Our DFT code, r²SCAN single point with band energies, 2 runs (4 atoms, 196 k-points): 3 s (bands at 30 k-points) and 6 s (bands at 113 k-points) on 4 vCPUs (Intel Xeon).", "Our DFT code, r²SCAN+SOC single point with band energies, 2 runs (4 atoms, 100 k-points): 4 s (bands at 9 k-points) and 7 s (with a search for the band edges over many further k-points) on 4 vCPUs (Intel Xeon).", "Together these used 3.4 vCPU-minutes."]}}